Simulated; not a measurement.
{"formula": "NiNpMoO6", "space_group": "P-31c", "property": "refractive index and optical absorption", "method": {"name": "r²SCAN+U by independent particles, moved to HSE06's gap, without excitons, local fields, phonons or spin–orbit coupling", "program": "dft", "known_error": "We have no test on magnets, and in our tests on 54 other crystals with direct gaps over 1.2 eV, it missed the refractive index measured below the gap by 3% on average."}, "notes": ["In a magnet one shift for all transitions is crude, and those within an ion's own shell, which colour many such crystals, are missing. With Np, spin–orbit coupling could lower the edge by anything from almost nothing to about 1.2 eV, and no value from this spectrum is corrected for that. If p, d or f levels of Np form a band edge, spin–orbit coupling mixes them, which can brighten a weak or forbidden transition, though not one that parity forbids, and can shrink the spread between polarisations. r²SCAN+U misplaces the f levels of Np, so the transitions from or to them are unreliable.", "Spin–orbit coupling, which is left out, splits a partly filled f shell, and may change the gap and this spectrum markedly.", "The onsets share the error of HSE06's gap. We have no test on such magnets, and in our tests on four magnetic dioxides of actinides HSE06 missed the measured gap by 0.3 eV on average.", "Coordinates of k are in the reciprocal axes of the conventional cell.", "The remaining notes are on the crystal's structure and ground state.", "A partly filled 5f shell has several states in r²SCAN, and a calculation can end in one that is up to 0.1 eV per atom above the lowest, with another gap and another ranking of the magnetic orders.", "The ground state's moments on neptunium are the spins alone, without the orbital moments that spin–orbit coupling brings. The real moments on neptunium, and their order, may be quite different, or they may vanish.", "r²SCAN puts the filled 5f levels of neptunium too high and the empty ones too low, so the real gap may be much wider than r²SCAN's, as it was by 1.5 to 2 eV in our tests of three dioxides.", "r²SCAN+U can choose the wrong magnetic order, or give one to a crystal that really has none."], "caution": "Some of these results are doubtful; see the notes after them.", "structure": {"cell": {"a": 5.14, "c": 9.142}, "sites": [["Ni", "2c", "1/3", "2/3", 0.25], ["Np", "2d", "2/3", "1/3", 0.25], ["Mo", "2b", 0, 0, 0], ["O", "12i", -0.003, 0.3224, 0.6271]], "relaxed_in": "r²SCAN+U (U = 2.4 eV on Ni and 2.7 eV on Mo)", "starting_structure": "a calculated one from the Alexandria database"}, "values": {"refractive_index_at_long_wavelengths": 2.8, "electronic_permittivity": 7.83, "refractive_index_at_589_nm": 3.06, "refractive_index_at_589_nm_by_polarisation": {"across c": 2.9, "along c": 3.36}, "birefringence_at_long_wavelengths": 0.064, "birefringence_at_589_nm": 0.456, "abbe_number": null, "onset_of_direct_absorption_at_1_per_μm_eV": 1.33, "onset_above_band_gap_eV": 0.3, "onset_of_direct_absorption_at_10_per_μm_eV": 1.87, "direct_absorption_at_589_nm_per_μm": 8.7, "efficiency_of_an_ideal_solar_cell_0.5_μm_thick_by_direct_absorption_percent": 21.8}, "ground_state": {"method": "r²SCAN+U", "program": "dft", "energy_above_hull_meV_per_atom": 125, "magnetic_order": "ferrimagnetic"}, "notes_on_the_results": {"notes": ["Every transition is moved up by 0.28 eV, which makes the least direct gap 1.18 eV, as in HSE06. The band gap in HSE06 is 1.03 eV, and without phonons nothing is absorbed between the two.", "The transition across r²SCAN+U's least direct gap, at a point near k = (0.42, 0.16, 0.11), is forbidden or nearly so: its Kane energy 2|p|²/m is under 0.01 eV. No transition at that point up to 3.0 eV higher has a mean Kane energy of 1 eV.", "Some polarisation reaches 1 per μm at 1.30 eV, and at 1.62 eV all of them do, a spread of 0.32 eV. By axis, it is first reached at 1.30 eV across c and 1.62 eV along c. In between, the strongest absorption falls back to 0.99 per μm, at 1.51 eV.", "Up to 8 eV, the mean ε₂, smoothed by 0.1 eV, has peaks of 7.4 at 3.0 eV, 6.6 at 4.0 eV and 6.2 at 5.4 eV.", "Light of 589 nm lies above the direct gap, so the index there is the real part of a complex one, which we haven't tested and which can change fast with the wavelength. The mean index doesn't rise from 656 nm to 486, where it is 3.31 and 3.03, so it has no Abbe number.", "Sunlight (AM1.5G) offers 46.4 mA/cm² above the band gap of 1.03 eV, of which a film 500 nm thick on a mirror, with no reflection at its front, absorbs 32.2 by direct transitions. With only the radiative loss of a perfect absorber with that gap, a film's efficiency would be 21.8%.", "HSE06 can hold up moments and open a false gap in a compound of a 4d or 5d metal that is really a metal, as many ruthenates and molybdates are."]}, "run_times": {"this_property": ["HSE06 single point with band energies, 2 runs (18 atoms, 48 k-points, bands at 4 k-points, spin-polarised): 97 s to 3.0 min each on 16 vCPUs.", "PBEsol+U single point, 2 runs (18 atoms, 18 k-points, spin-polarised): 18 to 21 s each on 4 vCPUs (Intel Xeon).", "PBEsol+U search for the lowest filling of the orbitals (18 atoms, 18 k-points, spin-polarised, light settings): 1.8 min on 4 vCPUs (Intel Xeon).", "r²SCAN+U single point with independent-particle optics, 2 runs (18 atoms, 256 k-points, spin-polarised): 46 s (1 k-point for the optics, 67 empty bands) and 17 min (93 empty bands, k·p interpolation between the k-points) on 16 vCPUs (Intel Xeon).", "Together these used 6.1 vCPU-hours."]}}